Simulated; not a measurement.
{"formula": "Ti3O3N2", "space_group": "Cmcm", "property": "dielectric response", "method": {"name": "r²SCAN perturbation theory, at 0 K", "program": "dft", "known_error": "In our tests against measurements, in r²SCAN, electronic permittivities over 5, in transition metals' compounds, were typically 16% too high (12 crystals), and static ones from 20 to 40 were 16% off (20, mostly measured at room temperature)."}, "notes": ["The indices and the reflectance, at normal incidence, hold well below the gap and above the vibrations, and the polarisability is by Clausius and Mossotti's relation. A single permittivity is a mean over directions, and the single index and the reflectance follow from the mean electronic permittivity. The principal indices are listed lowest first, and the birefringence is their spread.", "Tensors have x along a and y in the plane of a and b, and a Born tensor is that of the atom at its site's listed position, with a row for each direction of the field. An element's sites are numbered in the structure's order.", "The listed frequencies are harmonic, at Γ and transverse, with each degenerate set given once. Stability away from Γ wasn't calculated.", "The remaining notes are on the crystal's structure and ground state.", "The gap in r²SCAN is typically 20 to 30% too narrow, by our tests."], "structure": {"cell": {"a": 3.813, "b": 9.749, "c": 9.833}, "sites": [["Ti", "4c", 0, 0.1992, 0.25], ["Ti", "8f", 0, 0.1433, 0.5528], ["O", "4c", 0, 0.7511, 0.25], ["O", "8f", 0, 0.0449, 0.118], ["N", "8f", 0, 0.3071, 0.0772]], "relaxed_in": "r²SCAN", "starting_structure": "a calculated one from the Materials Project"}, "values": {"static_permittivity": 39.6, "electronic_permittivity": 7.73, "ionic_permittivity": 31.9, "refractive_index": 2.78, "principal_refractive_indices": [2.567, 2.738, 3.016], "birefringence": 0.449, "reflectance_below_the_gap": 0.222, "electronic_polarisability_Å3_per_formula_unit": 15.1, "static_permittivity_tensor": [[38.5, 0, 0], [0, 21.9, 0], [0, 0, 58.5]], "electronic_permittivity_tensor": [[9.1, 0, 0], [0, 6.59, 0], [0, 0, 7.5]], "born_charges_e": [{"site": "Ti1", "mean": 5.81, "tensor": [[5.28, 0, 0], [0, 3.97, 0], [0, 0, 8.19]]}, {"site": "Ti2", "mean": 5.51, "tensor": [[6.58, 0, 0], [0, 5.59, 0.24], [0, -0.29, 4.35]]}, {"site": "O1", "mean": -3.06, "tensor": [[-4.76, 0, 0], [0, -1.31, 0], [0, 0, -3.12]]}, {"site": "O2", "mean": -2.97, "tensor": [[-0.99, 0, 0], [0, -4.54, -0.43], [0, -1.16, -3.37]]}, {"site": "N", "mean": -3.92, "tensor": [[-5.85, 0, 0], [0, -2.38, 0.2], [0, 0.24, -3.51]]}], "infrared_active_frequencies_cm-1": [128, 171, 247, 257, 267, 282, 321, 330, 342, 410, 436, 497, 501, 556, 608, 669, 682, 735], "permittivity_that_each_adds": [2.97, 0.12, 0.99, 12.9, 0.21, 1.11, 0.17, 0.04, 0.64, 8.34, 2.07, 1.54, 0.05, 0.33, 0.24, 0.02, 0.07, 0.05], "other_optical_frequencies_cm-1": [140, 142, 163, 172, 177, 198, 235, 238, 247, 264, 270, 310, 379, 424, 428, 460, 496, 499, 510, 544, 558, 590, 598, 625, 667, 736, 742], "highest_polar_longitudinal_frequency_cm-1": 839}, "ground_state": {"method": "r²SCAN", "program": "dft", "energy_above_hull_meV_per_atom": 14, "magnetic_order": "none"}, "notes_on_the_results": {"notes": ["Of the 31.9 that the ions add to the mean permittivity, 12.9 comes from the vibration at 257 cm⁻¹ (kinetic energy 51% Ti, 31% O and 18% N), 8.34 from that at 410 cm⁻¹ (40% O, 40% N and 20% Ti) and 2.97 from that at 128 cm⁻¹ (72% Ti, 15% N and 13% O). The polar vibrations' mean frequency, weighted by what each adds and taken over inverse squares, is 255 cm⁻¹.", "The lowest optical vibration's kinetic energy is 72% Ti, 15% N and 13% O, and the highest one's 49% O, 33% N and 18% Ti.", "The structure's symmetry forbids piezoelectricity."]}, "run_times": {"this_property": ["r²SCAN DFPT Γ-point phonons, permittivity and Born charges with their ground state (16 atoms, 80 k-points, 320-point k-mesh for the field's response in a reduced basis): 6.8 min on 16 vCPUs (Intel Xeon)."]}}